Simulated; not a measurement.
{"formula": "Cr2S2IBr", "space_group": "Pmm2", "property": "band gap", "method": {"name": "HSE06, without phonons or spin–orbit coupling, but for the values that name the coupling", "program": "dft", "known_error": "In our tests on 44 magnetic insulators of 3d metals, HSE06 missed the measured gap, mostly an edge of absorption, by 0.7 eV on average, and was usually too wide."}, "notes": ["The least direct gap is taken within one spin.", "That is with the moments along c, and is only an estimate, since a magnet's band edges may be other states in the two methods.", "Coordinates of k are in the reciprocal axes of the conventional cell.", "The remaining notes are on the crystal's structure and ground state.", "r²SCAN+rVV10 can choose the wrong magnetic order, or give one to a crystal that really has none."], "caution": "The crystal's structure or ground state is in some doubt; see the notes after the results.", "structure": {"cell": {"a": 3.609, "b": 4.729, "c": 8.406}, "sites": [["Cr", "1a", 0, 0, 0], ["Cr", "1d", 0.5, 0.5, 0.2385], ["S", "1b", 0, 0.5, 0.05], ["S", "1c", 0.5, 0, 0.1888], ["I", "1b", 0, 0.5, 0.4758], ["Br", "1c", 0.5, 0, 0.7901]], "relaxed_in": "r²SCAN+rVV10", "starting_structure": "a calculated one, made by putting other elements into a structure from the Materials Project or the Crystallography Open Database and relaxing it with the learned potential PET-OMat"}, "values": {"band_gap_eV": 1.48, "gap_type": "indirect", "valence_top_at": "Γ", "conduction_bottom_at": "zone-boundary point k = (0.5, 0, 0)", "least_direct_gap_eV": 1.55, "least_direct_gap_at": "Γ", "band_gap_with_spin_orbit_eV": 1.42}, "ground_state": {"method": "r²SCAN+rVV10", "program": "dft", "energy_above_hull_meV_per_atom": 9, "band_gap_eV": 0.79, "band_gap_with_spin_orbit_eV": 0.73, "magnetic_order": "ferromagnetic", "kind_of_order_is_decided_in_this_method": false}, "notes_on_the_results": {"notes": ["Both edges belong to the majority spin.", "The gap with spin–orbit coupling is HSE06's, less the 0.06 eV that the coupling takes from the gap in r²SCAN+rVV10 on this structure.", "The remaining notes are on the crystal's structure and ground state.", "The magnetic order is undecided, since the lowest states are too close to rank with confidence.", "The gap depends on the order: in r²SCAN+rVV10 and on the same k-points, another state, with opposed spins and no net moment, has a gap that is 0.14 eV wider."]}, "run_times": {"this_property": ["HSE06 single point (6 atoms, 64 k-points, spin-polarised): 31 s on 16 vCPUs (Intel Xeon)."]}}